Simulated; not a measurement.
{"formula": "YPtSn4", "space_group": "Cmcm", "property": "relaxed structure and formation energy", "method": {"name": "r²SCAN", "program": "our DFT code", "known_error": "On alloys and other crystals with few anions or none in our tests, it missed measured formation enthalpies by 0.05 eV per atom and volumes by 1.5% on average. Its competing phases and elements may have used any of our builds. Put on one zero, their energies agreed within 0.13 meV per atom in nine of ten, but about one magnetic run in fifty ended in another state."}, "notes": ["A learned potential took the relaxation's first steps, and DFT finished it. No distortion of lower symmetry was looked for, except any that an order of spins or orbitals brings, so the crystal may be unstable against one.", "The values with spin–orbit coupling rest on a further run, with no atom moved. All the others leave it out. In our tests on six compounds, our DFT code and VASP differed by 0.01 eV per atom on average in the coupling's effect on the formation energy.", "The hull is built from a list of measured and predicted phases of these elements, in the same method. Most of those were relaxed by a learned potential and then loosely by DFT, which in a few left the potential's cell as it was.", "In our tests the cohesive energies of 22 transition metals missed by 0.4 eV per atom on average, and a compound carries its elements' errors in proportion.", "The states at the Fermi level are averaged over about 0.1 eV.", "A label such as Sn1 counts that element's sites, in the structure's order.", "The formation energy is relative to hcp Y (ferromagnetic in r²SCAN, unlike the real metal; the moments lower that metal by about 40 meV per Y atom), fcc Pt and grey Sn.", "Our list of phases has no other structure of this formula, so none was compared.", "r²SCAN puts grey tin, the reference for Sn, about 0.1 eV per atom too far below white tin, the metal (against the real difference in Mehl et al., arXiv:2010.07168). So a metal's formation energy can be about 0.1 eV too high for each Sn atom, as our fit to measured intermetallics also finds, with a wide scatter. That changes its energy above the hull only where elemental Sn is a competing phase."], "values": {"formation_energy_eV_per_atom": -0.461, "energy_above_hull_meV_per_atom": 130, "cohesive_energy_eV_per_atom": 4.27, "band_gap_eV": 0.0, "states_at_fermi_level_per_eV_per_atom": 0.44, "unenhanced_sommerfeld_coefficient_mJ_per_K2_per_mol_of_atoms": 1.03, "density_g_per_cm3": 8.51, "volume_Å3_per_atom": 24.69, "magnetic_order": "none", "formation_energy_with_spin_orbit_eV_per_atom": -0.45, "band_gap_with_spin_orbit_eV": 0.0, "states_at_fermi_level_with_spin_orbit_per_eV_per_atom": 0.44, "dimensions_of_bonding": 3, "is_polar": false, "nearest_neighbours_Å": {"Pt–Sn": 2.66, "Sn–Sn": 3.04, "Y–Sn": 3.23}, "neighbours": {"Y": "11 Sn at 3.23 to 3.43 Å", "Pt": "7 Sn (1 at 2.66, 4 at 2.75 and 2 at 2.84 Å)", "Sn1": "6 Sn (4 at 3.08 and 2 at 3.20 Å) and 4 Y at 3.31 Å", "Sn2": "1 Pt at 2.66 Å, 4 Sn at 3.08 Å and 3 Y (2 at 3.23 and 1 at 3.41 Å)", "Sn3": "3 Pt (2 at 2.75 and 1 at 2.84 Å), 4 Sn (1 at 3.04, 2 at 3.28 and 1 at 3.37 Å) and 2 Y at 3.43 Å"}, "shortest_distances_of_other_pairs_Å": {"Y–Pt": 3.9}, "lowest_mixture_of_other_formulas": [{"formula": "YPtSn", "space_group": "P-62m", "share_of_atoms": 0.5, "formation_energy_eV_per_atom": -1.183, "structure_is_by_analogy": true}, {"formula": "Sn", "share_of_atoms": 0.5}], "energy_above_that_mixture_meV_per_atom": 130}, "structure": {"cell": {"a": 4.341, "b": 21.301, "c": 6.409}, "sites": [["Y", "4c", 0, 0.4096, 0.25], ["Pt", "4c", 0, 0.6948, 0.25], ["Sn", "4a", 0, 0, 0], ["Sn", "4c", 0, 0.5698, 0.25], ["Sn", "8f", 0, 0.1925, 0.5127]], "relaxed_in": "r²SCAN", "before_relaxation": {"source": "a calculated one from the Alexandria database", "space_group": "Cmcm", "cell": {"a": 4.336, "b": 21.372, "c": 6.509}, "sites": [["Y", "4c", 0, 0.4092, 0.25], ["Pt", "4c", 0, 0.6961, 0.25], ["Sn", "4a", 0, 0, 0], ["Sn", "4c", 0, 0.5706, 0.25], ["Sn", "8f", 0, 0.1911, 0.5132]]}}, "notes_on_the_results": {"notes": ["No lower state came from starting with parallel or opposed spins."]}, "run_times": {"relaxation_and_ground_state": ["The learned potential PET-MAD, first guess at the structure, which DFT may not use (12 atoms): 13 s on 4 vCPUs (Intel Xeon).", "Our DFT code, r²SCAN single point, 7 runs (12 atoms): from 18 s (120 k-points, light settings) to 48 s (120 k-points, spin-polarised, light settings) on 4 vCPUs (Intel Xeon), summing to 3.6 min.", "Our DFT code, r²SCAN single point, 5 runs: from 15 s (24 atoms, 60 k-points, spin-polarised, light settings) to 88 s (24 atoms, 96 k-points, spin-polarised, light settings) on 16 vCPUs, summing to 3.2 min.", "Our DFT code, r²SCAN relaxation, 2 runs (12 atoms): 27 s (120 k-points, 7 steps) and 40 s (336 k-points, 6 steps) on 16 vCPUs (Intel Xeon).", "Our DFT code, r²SCAN single point with band energies (12 atoms, 162 k-points, bands at 166 k-points): 38 s on 16 vCPUs (Intel Xeon).", "Our DFT code, r²SCAN single point with density of states (12 atoms, 100 k-points, 800-point k-mesh for the density of states): 15 s on 16 vCPUs (Intel Xeon).", "Our DFT code, r²SCAN+SOC single point with density of states (12 atoms, 100 k-points, 800-point k-mesh for the density of states): 64 s on 16 vCPUs (Intel Xeon).", "Together these used 1.9 vCPU-hours."]}}